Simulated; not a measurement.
{"material": "amorphous Al₆₀Hf₃₁Ta₉ oxide", "nominal_atomic_percent": {"Al": 21.86, "Hf": 11.29, "O": 63.57, "Ta": 3.28}, "how_its_cells_were_made": "The learned potential PET-MAD-S 1.6 cooled 6 melts of about 97 atoms (starting temperature 4000 to 4500 K) at 88 to 99 K/ps, with its pressure corrected to DFT's, to 45% of their starting temperature, and then to 300 K in a few ps. VASP, in r²SCAN+rVV10 without spin, then relaxed each glass's atoms and volume at 0 K. Springs kept the hot anions from pairing. So fast a quench leaves more disorder than a real glass has, and the composition may really crystallise or unmix.", "cell": "Number 3 of 6. One cell's values scatter about the glass's.", "atoms_in_the_cell": {"Al": 22, "Hf": 11, "O": 65, "Ta": 4}, "structure": {"method": "A learned potential's quench, last relaxed in r²SCAN+rVV10 by our DFT code.", "cubic_cell_side_angstrom": 10.508, "positions_angstrom": {"Al": [[2.65, 9.57, 9.13], [3.05, 2.44, 9.5], [10.13, 6.26, 2.33], [0.07, 3.42, 8.14], [3.29, 5.31, 9.85], [6.04, 6.17, 6.09], [7.94, 0.43, 4.29], [4.66, 5.55, 3.14], [0.56, 4.19, 0.22], [0.66, 7.12, 9.91], [4.28, 8.28, 4.16], [2.44, 9.88, 3.0], [8.94, 4.5, 5.44], [7.03, 6.34, 1.44], [6.07, 6.86, 8.97], [10.47, 8.75, 7.5], [0.66, 0.81, 9.37], [0.76, 3.96, 3.36], [5.98, 1.68, 8.56], [8.47, 2.56, 2.9], [6.98, 9.15, 1.96], [0.3, 10.46, 5.07]], "Hf": [[3.69, 7.82, 1.0], [8.44, 9.48, 9.55], [3.47, 0.39, 6.25], [1.04, 7.12, 4.96], [5.85, 3.39, 0.84], [8.51, 1.23, 7.1], [8.51, 7.63, 4.5], [7.91, 4.58, 8.83], [6.08, 9.24, 6.95], [3.04, 7.15, 7.45], [10.36, 9.37, 1.77]], "O": [[2.49, 8.42, 4.31], [0.74, 10.34, 3.37], [2.31, 7.79, 9.55], [10.15, 8.81, 5.58], [9.82, 4.44, 9.44], [4.88, 2.17, 2.1], [7.27, 5.96, 10.22], [2.7, 6.01, 5.73], [9.81, 7.83, 8.97], [7.12, 7.68, 5.91], [7.54, 9.26, 3.63], [3.35, 9.2, 7.55], [5.08, 7.27, 7.28], [4.92, 4.65, 6.28], [2.07, 3.38, 4.71], [10.11, 0.04, 0.07], [6.75, 8.5, 8.88], [10.46, 7.31, 0.96], [7.66, 3.17, 1.5], [7.46, 0.72, 8.9], [6.65, 2.45, 6.95], [2.88, 0.84, 1.88], [4.57, 6.56, 9.98], [5.99, 7.76, 1.53], [10.31, 4.5, 1.73], [4.76, 9.41, 5.41], [4.85, 1.64, 10.01], [8.82, 0.85, 2.77], [9.58, 6.13, 5.41], [3.17, 5.26, 8.13], [4.56, 3.93, 3.79], [6.57, 3.27, 9.39], [1.53, 0.39, 6.18], [3.26, 2.61, 7.72], [5.15, 6.73, 4.38], [2.46, 0.77, 9.7], [5.11, 0.46, 7.61], [7.14, 2.2, 4.2], [7.16, 4.81, 5.2], [1.24, 2.89, 9.71], [5.82, 5.12, 1.86], [1.1, 7.45, 7.03], [3.15, 0.61, 4.18], [10.16, 1.71, 8.21], [8.41, 8.89, 1.01], [7.21, 0.03, 5.91], [3.81, 3.79, 10.45], [8.28, 6.42, 2.71], [9.41, 0.96, 5.32], [6.25, 0.09, 1.38], [4.26, 2.25, 5.46], [4.15, 9.46, 10.28], [8.98, 3.69, 7.08], [3.43, 6.35, 2.22], [0.99, 9.79, 8.52], [4.19, 9.19, 2.57], [1.93, 3.11, 2.32], [9.06, 9.85, 7.65], [9.58, 3.54, 4.04], [10.24, 7.87, 3.33], [1.12, 4.14, 7.0], [0.9, 5.69, 3.55], [1.88, 8.94, 1.5], [6.9, 5.79, 7.72], [1.58, 5.57, 10.3]], "Ta": [[3.31, 2.36, 3.35], [4.49, 0.42, 0.95], [5.92, 3.22, 5.36], [2.89, 4.04, 6.42]]}}, "density": {"method": "The volume that VASP's r²SCAN+rVV10 gave after the learned potential's quench.", "known_error": "It was 4% from the measured density (root mean square) in 45 oxide glasses and dense films.", "g_per_cm3": 6.18}, "thermal_conductivity": {"method": "Calculated by the harmonic theory of Allen and Feldman, in r²SCAN+rVV10 without spin, by our plane-wave PAW DFT code. That relaxed the cell's atoms again at its volume, to 0.003 eV/Å, and found its force constants by perturbation theory, at 500 eV and Γ. They were interpolated to 4×4×4 wavevectors, with the long-ranged forces of the Born charges. A mode's diffusivity sums its couplings to the others by the heat flux, and we gave that sum's delta function a Gaussian's standard deviation of 1.3 meV, which is four spacings of the lower half of the modes. The modes have Bose–Einstein statistics, and the structure is frozen at every temperature. Anharmonicity, the long free paths of sound waves, any electrons' heat and a film's interfaces are left out.", "known_error": "It usually reads low, and it failed its check on films. For about 55 bulk oxide glasses at room temperature, it gave a median 0.8 of the measured value, and 0.65 to 1.1 for eight in ten. About a quarter of those were measured as diffusivities, which we multiplied by our own heat capacities. For 19 oxide and nitride films the median was 0.8 too, but that range was 0.5 to 1.6, and it predicted the changes between one laboratory's films no better than assuming none. In–Zn and In–Ga–Zn oxides read 0.45 to 0.75, and no oxide of Hf or Zr could be checked. Other temperatures are nearly unchecked, and the cold values can be much lower still, as Si₃N₄'s was at 100 K.", "at_300_k_w_per_m_k": 0.887, "along_x_y_and_z_at_300_k_w_per_m_k": [0.887, 0.882, 0.892], "by_temperature_w_per_m_k": {"100 K": 0.349, "150 K": 0.533, "200 K": 0.684, "250 K": 0.8, "300 K": 0.887, "400 K": 1.0, "500 K": 1.07, "600 K": 1.11}}, "dielectric_response": {"method": "Perturbation theory in r²SCAN+rVV10 by our DFT code, on a shifted 2×2×2 mesh, with the ions' part from the harmonic modes at Γ. One soft mode can dominate that part in a cell.", "known_error": "These weren't themselves checked against measurements. In 356 oxide cells both constants were a median 2% above those of a method in VASP, whose static constant erred by about 25% against measured oxides. That one was 1.6 to 1.8 times too high for five of nine films with much La or Zr, and only 0.4 to 0.6 of the four highest measured constants, those of Nb₂O₅, SrTa₂O₆, LaLuO₃ and a bismuth borate.", "electronic_dielectric_constant": 3.59, "static_dielectric_constant": 14.1, "mean_born_charges_e": {"Al": 2.98, "Hf": 4.76, "O": -2.15, "Ta": 5.5}}, "run_times": ["r²SCAN+rVV10 relaxation, perturbation theory with a field and Allen–Feldman sums in our DFT code (102 atoms): 618 s on 16 vCPUs (AMD EPYC)."]}